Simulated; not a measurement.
{"formula": "La5Ir2Pt2", "space_group": "Cmce", "property": "electric field gradients and quadrupole couplings", "method": {"name": "r²SCAN", "program": "dft", "known_error": "These runs use's own PAW data, which differ from the ground state's."}, "notes": ["The gradients are for atoms at rest. Vzz is the tensor's principal value of largest size. A coupling is the size of eQVzz/h, for the isotope's tabulated quadrupole moment Q (Stone, IAEA, INDC(NDS)-0833, 2021). A site's number counts its element's sites in the structure's order.", "Spin–orbit coupling is left out, which can move the gradients at and beside Ir and Pt. In our tests it moved some heavy elements' by next to nothing, and Bi's in Bi₂Se₃ by over half.", "We haven't compared a gradient at Pt with measurement, so the known error doesn't cover it."], "caution": "Some of these results are doubtful; see the notes after them.", "structure": {"cell": {"a": 15.039, "b": 7.933, "c": 7.84}, "sites": [["La", "4a", 0, 0, 0], ["La", "16g", 0.134, 0.173, 0.3343], ["Ir", "8f", 0, 0.1304, 0.6292], ["Pt", "8d", 0.2037, 0, 0]], "relaxed_in": "r²SCAN", "starting_structure": "a calculated one from the Alexandria database"}, "values": {"sites": {"La1": {"Vzz_1e21_V_per_m2": 1.38, "asymmetry": 0.57, "isotope": "139La", "quadrupole_coupling_size_MHz": 6.89, "highest_NQR_line_MHz": 1.43}, "La2": {"Vzz_1e21_V_per_m2": 2.44, "asymmetry": 1.0, "isotope": "139La", "quadrupole_coupling_size_MHz": 12.1, "highest_NQR_line_MHz": 2.32}, "Ir": {"Vzz_1e21_V_per_m2": -19.8, "asymmetry": 0.2, "Vzz_axis": "towards a neighbouring Ir", "isotope": "191Ir", "quadrupole_coupling_size_MHz": 391, "highest_NQR_line_MHz": 197}, "Pt": {"Vzz_1e21_V_per_m2": -7.51, "asymmetry": 0.31}}}, "ground_state": {"method": "r²SCAN", "program": "dft", "energy_above_hull_meV_per_atom": 38, "magnetic_order": "none"}, "notes_on_the_results": {"notes": ["By Löwdin's projections in the DFT code, Ir's d orbitals hold 8.14 electrons, and dxy + dx²−y² − (dxz + dyz)/2 − dz² is +0.06, with z along the axis of Vzz. These counts move charge from anions to cations, so they compare only between sites with like neighbours, and to about 0.03 electron. A positive imbalance makes Vzz more positive, but uneven p orbitals, which aren't counted, often outweigh it.", "The gradient at Pt is what is left of large parts that cancel.", "The gradient at Ir is less sure than the known error says.", "At La1, La2 and Pt, a coarser mesh of k-points may change the gradient by up to a quarter, or by 0.04 × 10²¹ V/m² where it is small.", "Where the asymmetry is near 1, Vzz's sign and axis say little."]}, "run_times": {"this_property": ["r²SCAN single point with electric field gradients (18 atoms, 448 k-points): 6.6 min on 4 vCPUs (Intel Xeon).", "r²SCAN single point with electric field gradients on a coarser k-mesh as a check (18 atoms, 200 k-points): 2.6 min on 4 vCPUs (Intel Xeon).", "r²SCAN single point (18 atoms, 200 k-points): 26 s on 16 vCPUs (AMD EPYC).", "Together these used 44 vCPU-minutes."]}}